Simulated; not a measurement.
{"formula": "MgRhF5", "space_group": "C2/c", "property": "elastic stiffness", "method": {"name": "r²SCAN, from the stresses under small strains with the atoms relaxed, at 0 K", "program": "dft", "known_error": "In our tests of r²SCAN on semiconductors and insulators without moments, the bulk modulus was typically 6% from the measured one (167 crystals), and the shear modulus 4%, mostly too high (57)."}, "notes": ["The remaining notes are on the crystal's structure and ground state.", "In our tests on compounds of Rh, Ir, Pd, Pt or Au with oxygen or a halogen, the gap in r²SCAN was typically 30 to 50% narrower than HSE06's, which may itself be too wide."], "caution": "Some of these results are doubtful; see the notes after them.", "values": {"bulk_modulus_GPa": null, "shear_modulus_GPa": null, "young_modulus_GPa": null, "poisson_ratio": null, "elastically_stable": null, "elastic_constants_GPa": null, "density_g_per_cm3": 4.11}, "structure": {"cell": {"a": 5.179, "b": 10.076, "c": 7.27, "beta": 108.71}, "sites": [["Mg", "4e", 0, 0.272, 0.25], ["Rh", "4a", 0, 0, 0], ["F", "4e", 0, 0.9174, 0.25], ["F", "8f", 0.1988, 0.1556, 0.1398], ["F", "8f", 0.1746, 0.3868, 0.4612]], "relaxed_in": "r²SCAN", "starting_structure": "a calculated one from the Alexandria database"}, "ground_state": {"method": "r²SCAN", "program": "dft", "energy_above_hull_meV_per_atom": 117, "magnetic_order": "none"}, "notes_on_the_results": {"notes": ["A strain of about 1% moves atoms by up to 0.18 Å, too far for the stresses to be taken as linear in it, so there are no reliable elastic constants. The crystal is very soft along that motion, or unstable. Atoms of the site F1, counting that element's sites in the structure's order, move furthest, one of them roughly along a, under the strain ε₂ = −1%, ε₄ = +1.5% (x along a and y in the plane of a and b).", "A linear fit to the stresses all the same gives, in GPa, C₁₁ = 16.4, C₁₂ = 15.8, C₁₃ = 20.0, C₂₂ = 87.8, C₂₃ = 30.6, C₃₃ = 119, C₄₄ = −73.9, C₅₅ = 17.0, C₆₆ = −7.7, C₁₅ = 0.7, C₂₅ = 14.9, C₃₅ = −17.1, C₄₆ = 34.2 (atoms relaxed under strains of about 1%, x along a and y in the plane of a and b). By those the crystal would be mechanically unstable, but such a fit can't show that it is. These numbers may be far off, and don't count as results.", "The remaining notes are on the crystal's structure and ground state.", "The crystal's relaxation moved far from the starting structure.", "Another structure of this formula, one built by analogy with a form of MgCoF₅, in space group C2/c too but with its atoms arranged differently, lies 38 meV per atom below the crystal."]}, "run_times": {"this_property": ["r²SCAN relaxation in a fixed cell for the elastic constants, 8 runs (14 atoms, 96 k-points): from 9 s (4 steps) to 18 s (6 steps) on 16 vCPUs (AMD EPYC), summing to 1.8 min."]}}